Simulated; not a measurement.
{"material": "amorphous Zr₀.₉Hf₀.₁O₂ on SiGe", "family": "amorphous insulators on silicon, germanium and other cubic channels", "design": {"channel": "SiGe", "host": "Zr", "guest": "Hf", "share": 0.1, "nitrogen": 0}, "what": "one periodic stack of amorphous Zr₀.₉Hf₀.₁O₂ and SiGe(001), with two interfaces", "formula": "Hf4Zr35Ge44O94Si44", "method": "A stack is periodic, with two abrupt interfaces on SiGe(001), and has no native oxide, interlayer, hydrogen or fixed charge. The insulator has just enough extra anions to take the electrons of the faces' cut bonds. The channel is an unstrained, ordered cell of eight atoms, and not a random alloy. The insulator was melted and quenched between the faces by the learned potential PET-MAD, with every mass set to 25 u, under restraints that keep the channel whole, its back bonds free of anions, the anions apart and the film unpolarised. Then r²SCAN relaxed it for up to about eight steps at one k-point, with the channel's inner planes held, and lined up the two sides by the potentials at their atoms. The insulator's edges are medians over 6 cells of the glass alone, which PET-MAD quenched and r²SCAN relaxed. They are from PBE0 with 1/ε∞ of exact exchange, in one snapshot of PET-MAD's zero-point and 300 K vibrations. The channel's edges are HSE06's at r²SCAN's lattice, with the valence edge raised as spin–orbit coupling raises r²SCAN's. The code is our DFT code, but for the channel's lattice and spin–orbit shift and the glass's ε∞, which are VASP's.", "check_against_measurements": {"summary": "This method failed its check, against internal photoemission from one group on 12 channels and photoemission from seven groups on silicon. Between channels, a change in the insulator's conduction edge over the channel's valence edge was 0.68 eV off (root mean square), where 0.5 was allowed and predicting no change gives 0.70. A change of insulator was 0.69 eV off for electrons, against 0.64, and 0.87 for holes, against 0.92. Without silica, both were about twice as far off as predicting no change. Against internal photoemission, the conduction edges of insulators other than silica lay 0.5 eV too low on silicon, on average, and 0.5 eV too high on germanium. Barriers for holes were 0.7 eV too high on average, and Al₂O₃'s and HfO₂'s on silicon 0.9 to 2.3 eV too high. Nine of the alloy channels weren't compared, SiGe among them. The channel's gap, which the barrier for electrons subtracts, is unchecked, as are the density, the permittivity and the bonds.", "properties": {}}, "caveats": ["The potential feels no long-range field, and it sets where the ions near the interface end up, and so the interface's dipole. Melting eight pairs again in r²SCAN moved their mean barriers by up to 0.7 eV, and the standard errors leave that out.", "A stack has a gap if r²SCAN gives it over 0.3 eV at its one k-point. The others are averaged in, and the mean is unsound if they are the majority.", "By our own rule, a cell is partly crystallised if its cations' strongest Bragg peak is over half a perfect crystal's. Glassy ones have 0.15 to 0.4 of it, and some lie between.", "The hybrid's gaps of these glasses can miss those of real films by about 2 eV either way. Silica's is 9.9 eV against a measured 8.9 (Afanas'ev and Stesmans, 2000)."], "this_stack": {"electron_barrier_ev": 1.701, "hole_barrier_ev": 2.996, "r2scan_gap_at_one_k_point_ev": 1.189}, "mean_of_all_stacks": {"electron_barrier_ev": 1.624, "hole_barrier_ev": 3.071, "percent_with_a_gap": 100.0}, "partly_crystallised": false, "strongest_bragg_peak_of_the_cations": 0.331, "mean_atom_of_the_channel_faces": {"bonds_to_insulator_anions": 2.062, "bonds_to_insulator_cations": 0.0, "bonds_along_the_face": 0.0, "share_with_under_four_bonds": 0.0}, "largest_force_left_ev_angstrom": 0.158, "quench_ps": 13.8, "structure_from_learned_potential": {"lattice_angstrom": [[11.106, 0.0, 0.0], [0.0, 11.106, 0.0], [0.0, 0.0, 30.074]], "sites_fractional": [["Si", 0.9838, 0.9938, 0.4575], ["Ge", 0.2738, 0.2549, 0.4656], ["Si", 0.0093, 0.4886, 0.4669], ["Ge", 0.2229, 0.7284, 0.4549], ["Si", 0.4898, 0.9573, 0.4706], ["Ge", 0.7786, 0.2836, 0.4568], ["Si", 0.4768, 0.4761, 0.4686], ["Ge", 0.7708, 0.7739, 0.4584], ["Si", 0.1252, 0.3681, 0.4185], ["Ge", 0.3841, 0.1046, 0.4202], ["Si", 0.1146, 0.8769, 0.4126], ["Ge", 0.3861, 0.6224, 0.4178], ["Si", 0.6171, 0.3815, 0.4178], ["Ge", 0.8842, 0.1353, 0.4123], ["Si", 0.6276, 0.8858, 0.4155], ["Ge", 0.8854, 0.6164, 0.4192], ["Si", 0.0103, 0.2531, 0.3682], ["Ge", 0.2465, 0.0016, 0.3698], ["Si", 0.9984, 0.7453, 0.3692], ["Ge", 0.2498, 0.4996, 0.3716], ["Si", 0.5025, 0.2442, 0.3723], ["Ge", 0.7501, 0.0078, 0.3689], ["Si", 0.5064, 0.7525, 0.3711], ["Ge", 0.7448, 0.5043, 0.3713], ["Si", 0.1223, 0.125, 0.3231], ["Ge", 0.3778, 0.375, 0.3231], ["Si", 0.1223, 0.625, 0.3231], ["Ge", 0.3778, 0.875, 0.3231], ["Si", 0.6223, 0.125, 0.3231], ["Ge", 0.8778, 0.375, 0.3231], ["Si", 0.6223, 0.625, 0.3231], ["Ge", 0.8778, 0.875, 0.3231], ["Si", 0.0027, 0.0, 0.277], ["Ge", 0.2472, 0.25, 0.277], ["Si", 0.0027, 0.5, 0.277], ["Ge", 0.2472, 0.75, 0.277], ["Si", 0.5027, 0.0, 0.277], ["Ge", 0.7472, 0.25, 0.277], ["Si", 0.5027, 0.5, 0.277], ["Ge", 0.7472, 0.75, 0.277], ["Si", 0.1223, 0.375, 0.2308], ["Ge", 0.3778, 0.125, 0.2308], ["Si", 0.1223, 0.875, 0.2308], ["Ge", 0.3778, 0.625, 0.2308], ["Si", 0.6223, 0.375, 0.2308], ["Ge", 0.8778, 0.125, 0.2308], ["Si", 0.6223, 0.875, 0.2308], ["Ge", 0.8778, 0.625, 0.2308], ["Si", 0.0027, 0.25, 0.1846], ["Ge", 0.2472, 0.0, 0.1846], ["Si", 0.0027, 0.75, 0.1846], ["Ge", 0.2472, 0.5, 0.1846], ["Si", 0.5027, 0.25, 0.1846], ["Ge", 0.7472, 0.0, 0.1846], ["Si", 0.5027, 0.75, 0.1846], ["Ge", 0.7472, 0.5, 0.1846], ["Si", 0.1223, 0.125, 0.1385], ["Ge", 0.3778, 0.375, 0.1385], ["Si", 0.1223, 0.625, 0.1385], ["Ge", 0.3778, 0.875, 0.1385], ["Si", 0.6223, 0.125, 0.1385], ["Ge", 0.8778, 0.375, 0.1385], ["Si", 0.6223, 0.625, 0.1385], ["Ge", 0.8778, 0.875, 0.1385], ["Si", 0.0046, 0.0022, 0.091], ["Ge", 0.2464, 0.2525, 0.0896], ["Si", 0.0054, 0.4998, 0.0935], ["Ge", 0.2461, 0.7491, 0.0892], ["Si", 0.502, 0.0031, 0.0932], ["Ge", 0.7466, 0.2506, 0.0919], ["Si", 0.5002, 0.5042, 0.0888], ["Ge", 0.7456, 0.7494, 0.0917], ["Si", 0.1197, 0.382, 0.0434], ["Ge", 0.387, 0.1315, 0.0453], ["Si", 0.1098, 0.8696, 0.0427], ["Ge", 0.387, 0.6377, 0.0383], ["Si", 0.6169, 0.3698, 0.0444], ["Ge", 0.8915, 0.1394, 0.0459], ["Si", 0.621, 0.8801, 0.0472], ["Ge", 0.8848, 0.6268, 0.0492], ["Si", 0.9833, 0.2826, 0.9943], ["Ge", 0.269, 0.9825, 0.0063], ["Si", 0.992, 0.734, 0.993], ["Ge", 0.2244, 0.5307, 0.9967], ["Si", 0.5308, 0.2232, 0.9943], ["Ge", 0.7471, 0.0187, 0.0069], ["Si", 0.4961, 0.7923, 0.9915], ["Ge", 0.7705, 0.4827, 0.0067], ["O", 0.1111, 0.6529, 0.9777], ["Zr", 0.9248, 0.8848, 0.547], ["O", 0.0035, 0.5904, 0.8827], ["O", 0.0184, 0.0022, 0.5889], ["O", 0.5752, 0.5542, 0.7207], ["O", 0.3823, 0.8811, 0.9768], ["O", 0.7129, 0.1962, 0.4991], ["Zr", 0.0132, 0.2305, 0.7366], ["Zr", 0.5454, 0.712, 0.5368], ["O", 0.4934, 0.4907, 0.9126], ["Zr", 0.5366, 0.3357, 0.8873], ["Hf", 0.0422, 0.4739, 0.8254], ["O", 0.0091, 0.8307, 0.68], ["O", 0.765, 0.0425, 0.6588], ["O", 0.124, 0.6018, 0.4684], ["Zr", 0.1189, 0.9245, 0.6372], ["Zr", 0.757, 0.8385, 0.9118], ["Zr", 0.5528, 0.2353, 0.7695], ["O", 0.7035, 0.6847, 0.776], ["O", 0.134, 0.8204, 0.899], ["Zr", 0.8492, 0.6962, 0.8105], ["O", 0.4241, 0.2, 0.6269], ["Zr", 0.3253, 0.4489, 0.8109], ["O", 0.4872, 0.8459, 0.7607], ["O", 0.2631, 0.573, 0.6799], ["O", 0.5185, 0.272, 0.549], ["Zr", 0.2634, 0.1832, 0.6673], ["O", 0.9119, 0.0701, 0.744], ["O", 0.8967, 0.2208, 0.5623], ["O", 0.0184, 0.6384, 0.7853], ["Zr", 0.4156, 0.4635, 0.702], ["O", 0.6317, 0.2326, 0.8322], ["O", 0.7419, 0.453, 0.5654], ["O", 0.5671, 0.9412, 0.6747], ["O", 0.4845, 0.5391, 0.8284], ["O", 0.7154, 0.7489, 0.5126], ["Zr", 0.5395, 0.9485, 0.8245], ["O", 0.4059, 0.3511, 0.7566], ["Zr", 0.1299, 0.6438, 0.5445], ["O", 0.5643, 0.3167, 0.6964], ["O", 0.172, 0.0856, 0.8716], ["O", 0.1615, 0.3178, 0.845], ["Zr", 0.2693, 0.9257, 0.9053], ["Hf", 0.1349, 0.4528, 0.645], ["O", 0.1087, 0.2906, 0.684], ["O", 0.2479, 0.1969, 0.5233], ["Hf", 0.799, 0.3212, 0.8285], ["O", 0.4801, 0.0423, 0.5139], ["O", 0.1676, 0.457, 0.7702], ["O", 0.7752, 0.56, 0.6687], ["Zr", 0.3055, 0.6978, 0.6283], ["O", 0.2948, 0.8815, 0.648], ["O", 0.1356, 0.7617, 0.6032], ["O", 0.3045, 0.3624, 0.6614], ["O", 0.2243, 0.0374, 0.9547], ["O", 0.5785, 0.7635, 0.9472], ["O", 0.2337, 0.7625, 0.512], ["O", 0.8842, 0.385, 0.9792], ["Zr", 0.7285, 0.4028, 0.7056], ["Zr", 0.9183, 0.4078, 0.5641], ["O", 0.9781, 0.7252, 0.5308], ["O", 0.0307, 0.0409, 0.506], ["Zr", 0.0846, 0.1615, 0.562], ["O", 0.6378, 0.1272, 0.99], ["O", 0.0432, 0.5766, 0.6892], ["O", 0.9573, 0.3326, 0.7873], ["O", 0.9734, 0.5376, 0.6093], ["Zr", 0.7059, 0.907, 0.6193], ["O", 0.2095, 0.8066, 0.7375], ["O", 0.0573, 0.959, 0.8051], ["O", 0.7139, 0.3902, 0.8844], ["Zr", 0.2815, 0.1482, 0.8224], ["O", 0.4744, 0.8202, 0.4897], ["O", 0.6431, 0.1201, 0.7275], ["O", 0.3964, 0.2957, 0.8431], ["O", 0.0825, 0.3242, 0.5933], ["Zr", 0.5748, 0.1384, 0.6628], ["O", 0.5206, 0.5134, 0.6359], ["Zr", 0.5846, 0.4055, 0.5873], ["O", 0.7284, 0.6658, 0.8787], ["Zr", 0.9163, 0.6784, 0.6534], ["Zr", 0.0643, 0.9207, 0.742], ["O", 0.7484, 0.7962, 0.6795], ["Zr", 0.7553, 0.9643, 0.7228], ["Zr", 0.0475, 0.2165, 0.883], ["O", 0.7943, 0.9658, 0.9555], ["O", 0.8865, 0.3845, 0.4837], ["Zr", 0.8336, 0.5256, 0.9025], ["O", 0.7062, 0.363, 0.7697], ["O", 0.7067, 0.9778, 0.7899], ["O", 0.3567, 0.5855, 0.7571], ["O", 0.8777, 0.8977, 0.4753], ["O", 0.2202, 0.546, 0.5952], ["O", 0.6437, 0.9455, 0.8783], ["O", 0.0416, 0.4802, 0.5223], ["Zr", 0.4073, 0.902, 0.7042], ["O", 0.4468, 0.7288, 0.6772], ["O", 0.9017, 0.7491, 0.9518], ["Zr", 0.5117, 0.6562, 0.8919], ["O", 0.4019, 0.7071, 0.5755], ["O", 0.2128, 0.5615, 0.8449], ["O", 0.375, 0.9872, 0.8554], ["O", 0.8694, 0.3076, 0.6999], ["O", 0.4931, 0.2529, 0.9439], ["O", 0.0371, 0.2254, 0.9495], ["Zr", 0.4083, 0.1405, 0.5645], ["Zr", 0.1639, 0.6231, 0.7404], ["O", 0.6214, 0.7447, 0.6013], ["O", 0.7721, 0.9829, 0.5595], ["O", 0.4484, 0.0974, 0.7899], ["O", 0.3498, 0.7307, 0.9034], ["O", 0.5278, 0.5342, 0.5158], ["O", 0.3941, 0.0884, 0.6988], ["O", 0.3708, 0.3802, 0.4796], ["O", 0.1753, 0.1639, 0.7694], ["O", 0.8469, 0.5132, 0.8255], ["O", 0.6727, 0.2689, 0.6184], ["O", 0.7313, 0.5515, 0.9569], ["O", 0.5797, 0.053, 0.5964], ["O", 0.865, 0.8459, 0.8545], ["O", 0.2409, 0.4995, 0.9404], ["Hf", 0.884, 0.9902, 0.8152], ["O", 0.2211, 0.1037, 0.6055], ["Zr", 0.7177, 0.157, 0.5617], ["O", 0.8871, 0.8496, 0.7606], ["Zr", 0.5246, 0.6662, 0.7798], ["Zr", 0.6147, 0.6646, 0.6649], ["O", 0.8666, 0.8053, 0.605], ["O", 0.522, 0.7675, 0.8372], ["Zr", 0.1749, 0.644, 0.9037], ["O", 0.8948, 0.1523, 0.8471], ["O", 0.9433, 0.3698, 0.8761], ["O", 0.1306, 0.0406, 0.6911]]}, "structure_after_r2scan": {"lattice_angstrom": [[11.106, 0.0, 0.0], [0.0, 11.106, 0.0], [0.0, 0.0, 30.074]], "sites_fractional": [["Si", 0.9795, 0.9857, 0.4567], ["Ge", 0.2718, 0.2492, 0.4659], ["Si", 0.0108, 0.483, 0.4662], ["Ge", 0.2201, 0.7274, 0.4552], ["Si", 0.4901, 0.9512, 0.4697], ["Ge", 0.7747, 0.2769, 0.4574], ["Si", 0.4738, 0.4699, 0.4682], ["Ge", 0.7656, 0.7658, 0.4579], ["Si", 0.1252, 0.3618, 0.4185], ["Ge", 0.3819, 0.0999, 0.4208], ["Si", 0.1132, 0.8729, 0.4124], ["Ge", 0.3837, 0.6212, 0.4189], ["Si", 0.6161, 0.3765, 0.4184], ["Ge", 0.8821, 0.1318, 0.4128], ["Si", 0.6272, 0.8802, 0.4152], ["Ge", 0.8836, 0.6119, 0.42], ["Si", 0.0079, 0.2503, 0.3679], ["Ge", 0.2443, 0.9992, 0.3695], ["Si", 0.9954, 0.7425, 0.369], ["Ge", 0.2484, 0.4968, 0.3717], ["Si", 0.5006, 0.2414, 0.3723], ["Ge", 0.7486, 0.0045, 0.3686], ["Si", 0.5038, 0.7499, 0.3706], ["Ge", 0.7433, 0.501, 0.3711], ["Si", 0.1223, 0.125, 0.3231], ["Ge", 0.3778, 0.375, 0.3231], ["Si", 0.1223, 0.625, 0.3231], ["Ge", 0.3778, 0.875, 0.3231], ["Si", 0.6223, 0.125, 0.3231], ["Ge", 0.8778, 0.375, 0.3231], ["Si", 0.6223, 0.625, 0.3231], ["Ge", 0.8778, 0.875, 0.3231], ["Si", 0.0027, 0.0, 0.277], ["Ge", 0.2472, 0.25, 0.277], ["Si", 0.0027, 0.5, 0.277], ["Ge", 0.2472, 0.75, 0.277], ["Si", 0.5027, 0.0, 0.277], ["Ge", 0.7472, 0.25, 0.277], ["Si", 0.5027, 0.5, 0.277], ["Ge", 0.7472, 0.75, 0.277], ["Si", 0.1223, 0.375, 0.2308], ["Ge", 0.3778, 0.125, 0.2308], ["Si", 0.1223, 0.875, 0.2308], ["Ge", 0.3778, 0.625, 0.2308], ["Si", 0.6223, 0.375, 0.2308], ["Ge", 0.8778, 0.125, 0.2308], ["Si", 0.6223, 0.875, 0.2308], ["Ge", 0.8778, 0.625, 0.2308], ["Si", 0.0027, 0.25, 0.1846], ["Ge", 0.2472, 0.0, 0.1846], ["Si", 0.0027, 0.75, 0.1846], ["Ge", 0.2472, 0.5, 0.1846], ["Si", 0.5027, 0.25, 0.1846], ["Ge", 0.7472, 0.0, 0.1846], ["Si", 0.5027, 0.75, 0.1846], ["Ge", 0.7472, 0.5, 0.1846], ["Si", 0.1223, 0.125, 0.1385], ["Ge", 0.3778, 0.375, 0.1385], ["Si", 0.1223, 0.625, 0.1385], ["Ge", 0.3778, 0.875, 0.1385], ["Si", 0.6223, 0.125, 0.1385], ["Ge", 0.8778, 0.375, 0.1385], ["Si", 0.6223, 0.625, 0.1385], ["Ge", 0.8778, 0.875, 0.1385], ["Si", 0.0021, 0.0031, 0.0906], ["Ge", 0.2459, 0.2531, 0.0895], ["Si", 0.0044, 0.4995, 0.0939], ["Ge", 0.2462, 0.7476, 0.0904], ["Si", 0.4984, 0.009, 0.0925], ["Ge", 0.7469, 0.2492, 0.0913], ["Si", 0.4996, 0.502, 0.09], ["Ge", 0.748, 0.7504, 0.0935], ["Si", 0.1177, 0.3814, 0.0431], ["Ge", 0.3816, 0.1369, 0.0415], ["Si", 0.1128, 0.8702, 0.0443], ["Ge", 0.3847, 0.6325, 0.0404], ["Si", 0.6171, 0.3717, 0.0444], ["Ge", 0.8867, 0.1359, 0.0426], ["Si", 0.6279, 0.8857, 0.0507], ["Ge", 0.8837, 0.6271, 0.0499], ["Si", 0.9816, 0.2828, 0.9937], ["Ge", 0.2704, 0.9759, 0.0057], ["Si", 0.9958, 0.7366, 0.9965], ["Ge", 0.2209, 0.5311, 0.9973], ["Si", 0.526, 0.2379, 0.9918], ["Ge", 0.7338, 0.0243, 0.0023], ["Si", 0.5012, 0.7881, 0.002], ["Ge", 0.7706, 0.4838, 0.0073], ["O", 0.1061, 0.65, 0.9773], ["Zr", 0.9111, 0.8716, 0.5457], ["O", 0.996, 0.5685, 0.8834], ["O", 0.0068, 0.9859, 0.5879], ["O", 0.5624, 0.5346, 0.7187], ["O", 0.3936, 0.8793, 0.989], ["O", 0.708, 0.1889, 0.4997], ["Zr", 0.9991, 0.2172, 0.735], ["Zr", 0.538, 0.7056, 0.536], ["O", 0.4881, 0.5235, 0.9023], ["Zr", 0.5175, 0.3575, 0.8805], ["Hf", 0.0253, 0.4645, 0.8226], ["O", 0.9982, 0.8127, 0.6804], ["O", 0.7581, 0.0229, 0.6609], ["O", 0.1243, 0.5964, 0.4682], ["Zr", 0.1057, 0.9089, 0.6367], ["Zr", 0.7576, 0.8215, 0.9153], ["Zr", 0.538, 0.2241, 0.7682], ["O", 0.6856, 0.6739, 0.7815], ["O", 0.0989, 0.7973, 0.8922], ["Zr", 0.8357, 0.6887, 0.8129], ["O", 0.4091, 0.1771, 0.6265], ["Zr", 0.2996, 0.4203, 0.8077], ["O", 0.4825, 0.8201, 0.7582], ["O", 0.2513, 0.5573, 0.6785], ["O", 0.5124, 0.2568, 0.5503], ["Zr", 0.2507, 0.1668, 0.6672], ["O", 0.8969, 0.0569, 0.7445], ["O", 0.888, 0.2073, 0.5626], ["O", 0.0081, 0.6317, 0.7852], ["Zr", 0.4007, 0.4418, 0.6997], ["O", 0.6139, 0.232, 0.8301], ["O", 0.7372, 0.4333, 0.5645], ["O", 0.5562, 0.9259, 0.675], ["O", 0.4824, 0.4698, 0.8178], ["O", 0.7111, 0.7459, 0.513], ["Zr", 0.5159, 0.9102, 0.819], ["O", 0.3774, 0.3221, 0.752], ["Zr", 0.1237, 0.6367, 0.5429], ["O", 0.544, 0.2983, 0.6958], ["O", 0.1558, 0.08, 0.8681], ["O", 0.1425, 0.3195, 0.8439], ["Zr", 0.224, 0.9152, 0.8958], ["Hf", 0.1237, 0.4386, 0.6428], ["O", 0.1003, 0.2775, 0.6836], ["O", 0.2438, 0.1857, 0.5234], ["Hf", 0.7824, 0.312, 0.8256], ["O", 0.4849, 0.0323, 0.5144], ["O", 0.1459, 0.4431, 0.7673], ["O", 0.7629, 0.5422, 0.6667], ["Zr", 0.2965, 0.6827, 0.6268], ["O", 0.2814, 0.8653, 0.6483], ["O", 0.1251, 0.7467, 0.6033], ["O", 0.2931, 0.3469, 0.6571], ["O", 0.2188, 0.0045, 0.9518], ["O", 0.5796, 0.7553, 0.9573], ["O", 0.2232, 0.763, 0.5123], ["O", 0.881, 0.3837, 0.9781], ["Zr", 0.7154, 0.379, 0.6991], ["Zr", 0.9138, 0.3944, 0.5609], ["O", 0.9689, 0.7129, 0.5299], ["O", 0.026, 0.0306, 0.5056], ["Zr", 0.0751, 0.1451, 0.5614], ["O", 0.6259, 0.1346, 0.9863], ["O", 0.0317, 0.5625, 0.6882], ["O", 0.9433, 0.3187, 0.7856], ["O", 0.9638, 0.5226, 0.6081], ["Zr", 0.6971, 0.8946, 0.6196], ["O", 0.1999, 0.7954, 0.7375], ["O", 0.0437, 0.942, 0.8048], ["O", 0.6973, 0.386, 0.8816], ["Zr", 0.2758, 0.1226, 0.8179], ["O", 0.4673, 0.8139, 0.4887], ["O", 0.6309, 0.106, 0.7274], ["O", 0.3721, 0.2711, 0.8425], ["O", 0.0735, 0.3113, 0.5916], ["Zr", 0.5586, 0.1211, 0.6627], ["O", 0.5105, 0.4981, 0.6346], ["Zr", 0.5767, 0.3966, 0.585], ["O", 0.744, 0.6563, 0.8777], ["Zr", 0.9054, 0.6613, 0.652], ["Zr", 0.0498, 0.9057, 0.7413], ["O", 0.7357, 0.7784, 0.6797], ["Zr", 0.7367, 0.9468, 0.7236], ["Zr", 0.0344, 0.2139, 0.8815], ["O", 0.7654, 0.973, 0.9483], ["O", 0.8834, 0.3781, 0.4846], ["Zr", 0.8241, 0.5073, 0.9024], ["O", 0.6974, 0.3444, 0.7642], ["O", 0.6881, 0.962, 0.7929], ["O", 0.341, 0.5622, 0.7557], ["O", 0.8728, 0.8902, 0.4741], ["O", 0.2107, 0.534, 0.5937], ["O", 0.5965, 0.8634, 0.8785], ["O", 0.0417, 0.4723, 0.5212], ["Zr", 0.3949, 0.8823, 0.7039], ["O", 0.4351, 0.7131, 0.6752], ["O", 0.9004, 0.767, 0.9579], ["Zr", 0.49, 0.6981, 0.8989], ["O", 0.3919, 0.697, 0.5735], ["O", 0.2086, 0.5518, 0.8424], ["O", 0.3455, 0.9551, 0.846], ["O", 0.8604, 0.2899, 0.6965], ["O", 0.49, 0.2855, 0.9428], ["O", 0.035, 0.2251, 0.9484], ["Zr", 0.3995, 0.1258, 0.5632], ["Zr", 0.1526, 0.6109, 0.7391], ["O", 0.6118, 0.7321, 0.6009], ["O", 0.7621, 0.9735, 0.5601], ["O", 0.4443, 0.0757, 0.7888], ["O", 0.3211, 0.7475, 0.9101], ["O", 0.5249, 0.5253, 0.5165], ["O", 0.3799, 0.069, 0.6991], ["O", 0.3674, 0.3752, 0.4806], ["O", 0.1617, 0.1485, 0.7681], ["O", 0.836, 0.5019, 0.8225], ["O", 0.6597, 0.2597, 0.6209], ["O", 0.7336, 0.5536, 0.9572], ["O", 0.573, 0.04, 0.5977], ["O", 0.8478, 0.8494, 0.8566], ["O", 0.2395, 0.4967, 0.941], ["Hf", 0.871, 0.9837, 0.8139], ["O", 0.2056, 0.0869, 0.6059], ["Zr", 0.7089, 0.1479, 0.5621], ["O", 0.8696, 0.8388, 0.7614], ["Zr", 0.5124, 0.6222, 0.781], ["Zr", 0.6035, 0.6496, 0.6644], ["O", 0.8574, 0.792, 0.6047], ["O", 0.4653, 0.7253, 0.833], ["Zr", 0.1641, 0.6292, 0.9015], ["O", 0.8803, 0.1437, 0.8455], ["O", 0.9229, 0.3562, 0.874], ["O", 0.1142, 0.0256, 0.6907]]}, "definitions": "The barrier for holes is the channel's valence edge less the insulator's, and that for electrons is the insulator's conduction edge less the channel's. By our own rule, the glass's valence edge passes over one filled level for every 20 anions, which in oxides usually puts it 0.2 to 0.7 eV under the highest, and with nitrogen can put it further. Its conduction edge passes over up to as many empty levels that are spread over fewer than ten atoms.", "run_times": ["r²SCAN and HSE06 on the channel's crystal in our DFT code (8 atoms): 40 s on 16 vCPUs (AMD EPYC).", "melt, quench and vibrations of the glass with PET-MAD, 6 runs (99 atoms): 2,124 to 2,845 s each on 4 vCPUs (AMD EPYC).", "r²SCAN relaxation of the glass in our DFT code, 6 runs (99 atoms): 138 to 307 s each on 16 vCPUs (AMD EPYC).", "levels of the glass in our DFT code, once with HSE06 and twice with dielectric-dependent PBE0, 6 runs (99 atoms): 221 to 571 s each on 16 vCPUs (AMD EPYC, Intel Xeon).", "melt and quench of the insulator on the channel with PET-MAD, 10 runs (221 atoms): 584 to 1,356 s each on 16 vCPUs (AMD EPYC, Intel Xeon).", "r²SCAN relaxation of the stack in our DFT code, 10 runs (221 atoms): 217 to 751 s each on 16 vCPUs (AMD EPYC, Intel Xeon)."]}